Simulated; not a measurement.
{"formula": "FeP4", "space_group": "P2_1/c", "property": "an insulator's gap by GW with its levels iterated, and r²SCAN's screening held", "method": {"name": "evGW₀, starting from the crystal as relaxed in r²SCAN", "program": "VASP 6.6.1; our DFT code", "as_run": ["evGW₀, by VASP on top of our DFT code's G₀W₀, on the structure that r²SCAN relaxed in our DFT code, without spin–orbit coupling or phonons. The levels in G are iterated, while the orbitals and the screening stay r²SCAN's."], "by_quantity": ["band gap, least direct gap: evGW₀"], "in_general": "The quasiparticle levels are put back into the Green's function until they reproduce themselves, while the orbitals and the screening stay r²SCAN's. That suits s and p semiconductors, and fails where r²SCAN's bands are poor. Spin–orbit coupling and phonons are left out. On nine simple solids it missed measured gaps, with phonons' effect removed, by 0.1 eV on average and 0.4 at worst. Our DFT code calculates the first step and VASP the further cycles. Our own scripts extrapolate the first step in plane waves and k-points, add the cycles' change, and interpolate onto denser bands."}, "notes": ["evGW₀, by VASP on top of our DFT code's G₀W₀, on the structure that r²SCAN relaxed in our DFT code, without spin–orbit coupling or phonons. The levels in G are iterated, while the orbitals and the screening stay r²SCAN's."], "structure": {"cell": {"a": 4.615, "b": 13.641, "c": 6.997, "beta": 101.57}, "sites": [["Fe", "2a", 0, 0, 0], ["Fe", "4e", 0.1426, 0.1695, 0.3812], ["P", "4e", 0.0725, 0.7249, 0.8644], ["P", "4e", 0.1961, 0.5535, 0.2506], ["P", "4e", 0.2636, 0.6129, 0.6953], ["P", "4e", 0.3455, 0.1072, 0.1465], ["P", "4e", 0.3686, 0.056, 0.5706], ["P", "4e", 0.4927, 0.2195, 0.9686]], "relaxed_in": "r²SCAN", "starting_structure": "a calculated one from the Materials Project"}, "values": {"band_gap_by_evGW₀_in_eV": 1.24, "least_direct_gap_by_evGW₀_in_eV": 1.26}, "notes_on_the_results": {"notes": ["Band gap by evGW₀: 1.24 eV, indirect, from Γ to the zone-boundary point k = (0, 0.5, 0). At their nearest, the two edges' k-points lie 0.23 Å⁻¹ apart. The least direct gap is 1.26 eV, at a point near k = (0.22, 0, −0.32). Other k-points, in another valley or along a flat band, lie so near an edge in energy that whether the gap is direct is too close to tell. Taken at face value, the valence band is 0.02 eV lower at a point near k = (0.2, 0, −0.38) than at Γ, and the conduction band is about as high at a point near k = (0.17, 0, −0.22) as at the zone-boundary point k = (0, 0.5, 0). Here k is in the reciprocal axes of the conventional cell.", "Between the two edge states r²SCAN gives a gap of 1.52 eV, one step of GW from it gives 1.33 and evGW₀ gives 1.21.", "One step keeps only the share Z of the correction, 0.72 at the top and 0.74 at the bottom, and iterating the levels restores part of the rest.", "Convergence: the first step is our DFT code's, extrapolated in its k-mesh and basis, with a remainder that is fitted to higher cutoffs in small cells. What the cycles add to it is VASP's, on 4 k-points with the screening cut off at 100 eV. The numerical error is about ±0.14 eV, its largest part from the first step's extrapolations.", "If the gap lies between d levels of Fe, it is among the least sure in GW, and two starts can differ by over 0.5 eV. "], "on_the_method": {"caveats": ["The numerical error is about ±0.14 eV, its largest part from the first step's extrapolations."], "uncertainty_of_the_calculation": {"band gap": "0.14 eV"}}}, "run_times": {"this_calculation": ["Our DFT code, G₀W₀@r²SCAN quasiparticle energies with their ground state, 3 runs (30 atoms): from 35 s (2 k-points, 1,088 bands, 100 eV screening cutoff) to 67 s (6 k-points, 1,088 bands, 100 eV screening cutoff) on 4 vCPUs (AMD EPYC), summing to 2.5 min.", "Our DFT code, G₀W₀@r²SCAN quasiparticle energies with their ground state, 2 runs (30 atoms): 30 s (2 k-points, 2,185 bands, 165 eV screening cutoff) and 34 s (12 k-points, 1,088 bands, 100 eV screening cutoff) on 16 vCPUs (AMD EPYC).", "Our DFT code, G₀W₀@r²SCAN quasiparticle energies with their ground state (30 atoms, 2 k-points, 4,216 bands, 260 eV screening cutoff): 2.5 min on 60 vCPUs (Intel Xeon).", "Our DFT code, r²SCAN single point with band energies, 2 runs (30 atoms, 20 k-points): 18 s (bands at 7 k-points) and 18 s (bands at 1 k-point) on 4 vCPUs (Intel Xeon)."]}}